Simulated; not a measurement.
{"formula": "CaPtInSn", "space_group": "Cmc2_1", "property": "orbital make-up of the electronic states", "method": {"name": "r²SCAN, with Löwdin's projections of the states", "program": "our DFT code", "known_error": "In our tests on 61 crystals, our DFT code and VASP agreed within 0.05 eV on a centre and 1 point on a share nine times in ten, but another choice of orbitals often changes a share by 10 to 60% of itself, and typically moves a centre by 0.1 eV, or by 0.3 for an early metal's d and 0.7 for a metal's p."}, "notes": ["Our DFT code projects the states on free atoms' orbitals, made orthogonal by Löwdin's method, and our own script averages over energy, so counts and shares are approximate.", "A shell's centre is the mean energy of the middle 80% of its filled states, over all its element's atoms, and its marks are the means around their 10% and 90% points. Its count includes its share of the bonds, so a formally empty shell has one too.", "Energies are from the Fermi level, and states are counted down to −12 eV, or −17 for In 5s, In 5p, Sn 5s and Sn 5p. A shell may have gaps between its marks, so its centre is a mean and needn't be a level. Weight in a distant band can pull a mark far out, and the centre too.", "Densities of states are of both spins, and are converged to about 5%, except beside narrow peaks and in dips. Those at the Fermi level are averaged over about 0.1 eV, so beside a steep edge they take in its tail.", "The rest of the states lies in shells that aren't named, such as most elements' outer s, or in no orbital, as between the atoms. Most metals' empty p shells aren't projected on, so their neighbours' counts and shares take in part of that weight.", "The empty d shell of Ca is projected on for the shares, and not for the counts.", "The d shell of Ca is wide enough to take in part of the neighbours' states, so its weight at the Fermi level can be too high.", "These states are calculated without spin–orbit coupling, which would split In 5p, Pt 5d and Sn 5p."], "structure": {"cell": {"a": 4.446, "b": 10.789, "c": 7.543}, "sites": [["Ca", "4a", 0, 0.0705, 0], ["Pt", "4a", 0, 0.2109, 0.4976], ["In", "4a", 0, 0.3618, 0.2002], ["Sn", "4a", 0, 0.356, 0.7975]], "relaxed_in": "r²SCAN", "starting_structure": "a calculated one from the Open Quantum Materials Database"}, "values": {"filled_shells": {"Pt 5d": {"electrons_per_atom": 9.1, "centre_eV": -3.6, "lower_mark_eV": -5.0, "upper_mark_eV": -2.2}, "In 5s": {"electrons_per_atom": 1.3, "centre_eV": -5.88, "lower_mark_eV": -9.0, "upper_mark_eV": -1.6}, "In 5p": {"electrons_per_atom": 2.4, "centre_eV": -3.17, "lower_mark_eV": -7.9, "upper_mark_eV": -0.6}, "Sn 5s": {"electrons_per_atom": 1.4, "centre_eV": -7.78, "lower_mark_eV": -9.7, "upper_mark_eV": -2.5}, "Sn 5p": {"electrons_per_atom": 3.0, "centre_eV": -3.27, "lower_mark_eV": -6.5, "upper_mark_eV": -0.7}}, "states_at_the_fermi_level_per_eV_per_atom": 0.29, "mean_states_per_eV_per_atom_in_ranges_from_the_fermi_level": {"−1.5 to 0 eV": 0.41, "−0.3 to 0 eV": 0.31, "0 to 0.3 eV": 0.31, "0 to 1.5 eV": 0.32}, "shares_at_the_fermi_level_percent": {"In 5p": 24, "Ca 3d": 23, "Sn 5p": 22, "Pt 5d": 12, "In 5s": 5, "Sn 5s": 3, "the rest": 10}, "states_at_the_fermi_level_per_eV_per_atom_of_its_element": {"Ca 3d": 0.26, "Pt 5d": 0.14, "In 5s": 0.056, "In 5p": 0.27, "Sn 5s": 0.039, "Sn 5p": 0.25}}, "ground_state": {"method": "r²SCAN", "program": "our DFT code", "energy_above_hull_meV_per_atom": 0, "magnetic_order": "none"}, "notes_on_the_results": {"notes": ["Within 1.5 eV of the Fermi level the density of states, per eV and atom and averaged over about 0.1 eV, is highest (0.59) at the lower end of that range. Within 1.5 eV of the Fermi level it is lowest (0.26) at +0.45 eV."]}, "run_times": {"this_property": ["Our DFT code, r²SCAN single point with density of states, 2 runs (8 atoms, 405 k-points, 2,304-point k-mesh for the density of states): 54 s each on 16 vCPUs (AMD EPYC).", "Of these, the runs added for the analysis of the shells (methods run: r²SCAN) used 14 vCPU-minutes.", "Of these, the runs added for the analysis of the Fermi level (methods run: r²SCAN) used 14 vCPU-minutes.", "A calculation may also rest on runs that weren't added for it."]}}